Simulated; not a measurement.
{"formula": "Na(ClO2)F2", "space_group": "Cmcm", "property": "band gap under pressure", "method": {"name": "r²SCAN, from cells of slightly less and more volume with the shape and atoms relaxed, at 0 K", "program": "dft", "known_error": "In our tests of r²SCAN on nine mostly stiff crystals without moments, the gap's dE/d ln V was on average 1.0 eV from the measured one and its dE/dP 7 meV per GPa, though a soft crystal's error per GPa can be many times that."}, "notes": ["The remaining notes are on the crystal's structure and ground state.", "The gap of a halide in r²SCAN is typically 25 to 35% too narrow, by our tests."], "values": {"gap_slope_with_pressure_meV_per_GPa": 70.5, "gap_slope_with_log_volume_eV": -1.47, "least_direct_gap_slope_with_log_volume_eV": -1.47, "hydrostatic_bulk_modulus_GPa": 20.9}, "structure": {"cell": {"a": 6.746, "b": 7.724, "c": 6.94}, "sites": [["Na", "4a", 0, 0, 0], ["Cl", "4c", 0, 0.4155, 0.25], ["O", "8f", 0, 0.314, 0.077], ["F", "8g", 0.2092, 0.9614, 0.25]], "relaxed_in": "r²SCAN", "starting_structure": "a calculated one from the Alexandria database"}, "ground_state": {"method": "r²SCAN", "program": "dft", "energy_above_hull_meV_per_atom": 39, "band_gap_eV": 3.81, "magnetic_order": "none"}, "notes_on_the_results": {"notes": ["With 2% less and more volume (steps of 0.02 in ln V), and the shape and atoms relaxed, the pressure changes by +0.45 and −0.38 GPa, which is a bulk modulus of 20.9 GPa. Each 1% of volume changes a by 0.11%, b by 0.63% and c by 0.26%.", "The r²SCAN gap changes by +30 meV when squeezed and by −29 meV when stretched, so dE/d ln V is −1.47 eV and dE/dP is 70.5 meV per GPa.", "The gap stays direct, so the least direct gap has nearly the same slope."]}, "run_times": {"this_property": ["r²SCAN relaxation in a fixed cell, 6 runs (12 atoms, 216 k-points): from 8 s (4 steps) to 35 s (5 steps) on 16 vCPUs (Intel Xeon), summing to 98 s.", "r²SCAN single point with band energies, 3 runs (12 atoms, 60 k-points, bands at 42 k-points): 16 s each on 4 vCPUs (Intel Xeon), summing to 48 s.", "Together these used 29 vCPU-minutes."]}}